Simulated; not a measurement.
{"step": "PF3* → PF2* + F*", "face": "PtSi(011)", "about": "Part of a network of reactions for the thermal atomic layer deposition of PtSi on itself. The slab was cut from the crystal at rev-vdW-DF2's lattice (a = 5.657, b = 3.626, c = 5.967 Å), and is 8.2 Å thick, with its lowest 50% of atoms held and Si outermost. In rev-vdW-DF2 it had the lowest surface energy of 37 endings of 9 low-index faces that aren't polar, each in its smallest cell, at chemical potentials midway between those of the film's equilibria with its two neighbouring solids. In rev-vdW-DF2's tests of this slab with Cl, CO and an adatom, a finer k-mesh than the energies' moved an energy of adsorption by up to 0.02 eV (1.4%), and more held layers by 0.11 eV (9.7%), where the percentages are of those energies' mean size.", "method": "Plane-wave PAW DFT in our DFT code. rev-vdW-DF2 made the structures and vibrations, from starts that learned potentials proposed, and r²SCAN+rVV10, optB88-vdW and RPBE are single points on those structures. optB88-vdW is close kin to rev-vdW-DF2, so their agreement shows little, and RPBE has no dispersion, so it binds large fragments too weakly. A star marks what is adsorbed. Each fragment is alone in its cell on a clean face, where a film that grows is crowded and rough. Energies are electronic, with no zero-point energy unless they say so. The slab is Pt48Si48, with its lowest 48 atoms held, in a cell of 1.58 nm² by 25 Å, with a dipole correction. Its k-mesh is 2×2 shifted for structures and 2×2 shifted for energies, which are extrapolated from a Gaussian smearing of 0.2 eV. Each energy had a search for lower electronic states. rev-vdW-DF2's also tested for a magnet, and the other methods have spin only where it found one. Wavenumbers are with the slab held still, so by the reduced mass the stretch of a bond to one of its atoms is too low, by up to about half where that atom is much the lighter. Reactants and products are each at their lowest found, and apart, from runs that aren't among those timed here. Free molecules and solids were relaxed in rev-vdW-DF2 too, in cells and meshes of their own, and each method has one cutoff for them and the slab. Atoms count as bonded within 1.22 times the sum of their covalent radii plus 0.1 Å, and hollows of different stacking aren't told apart.", "search": "The learned potential PET-MAD began 18 scans and 40 guesses with the bonds half made, and refined the lowest, which it also tried at 24 other places. Another learned potential climbed from 32 copies of the lowest tops. DFT tried 4 of the lowest paths, and a lower one may exist. Moves between sites and conformers are taken to be faster than the step. One calculator jumped between all these structures, which is the likely cause of any warning on its trajectory's energy.", "known_errors": ["Against 15 barriers of small molecules on Ru, Rh, Ir and NiAl, derived from measurements (three are those of functionals that match molecular beams, one of them RPBE), the mean absolute error was 0.41 eV (46% of the mean size) in rev-vdW-DF2, 0.50 (55%) in r²SCAN+rVV10, 0.35 (39%) in optB88-vdW and 0.16 (18%) in RPBE. On average rev-vdW-DF2 put the 7 from the gas 0.56 eV (77%) too low, the 5 splittings on the surface 0.29 eV (31%) too low and the 3 recombinations 0.28 eV (22%) too high. In rev-vdW-DF2, 29 differences between them of over 0.2 eV (0.87 on average) were 58% off, and 86% had the right sign. So rev-vdW-DF2 missed our pass mark (0.2 eV and 25%, with differences under 50% off and 85% right in sign). RPBE met it. Trends between faces are barely tested. No measured case had a halogen, a precursor or a large ligand, or was on Mo or a silicide.", "A random 162 steps were searched again on PET-MAD alone, about three times as hard and from another seed. In rev-vdW-DF2 its top was over 0.1 eV lower (about 14% of a typical barrier) in 24, and that much higher in 11. Only 10 of the lower ones were converged saddles that lead to the products, and those were at most 0.5 eV lower.", "As a test of the program alone, VASP made r²SCAN+rVV10 single points on the same structures for 1099 steps of smaller fragments without spin. Its barriers differed from our DFT code's by a mean 0.004 eV (0.6% of their mean size), and by at most 0.03."], "outcome": "The top is a saddle that was converged on DFT's forces, with a negative curvature along its mode. DFT relaxations from its two sides gave the structures before and after it. Those could stop at 0.05 eV/Å, so either may be a shelf and no true minimum.", "top_above_the_reactants_eV": {"rev-vdW-DF2": 0.72, "r²SCAN+rVV10": 0.92, "optB88-vdW": 0.7, "RPBE": 0.63, "range": "0.29 eV, 39% of their mean size (0.22 eV without RPBE)"}, "top_above_the_free_molecule_eV": {"rev-vdW-DF2": 0.28, "r²SCAN+rVV10": 0.21, "optB88-vdW": 0.24, "RPBE": 0.84, "range": "0.63 eV, 161% of their mean size (0.07 eV without RPBE)", "signs": "agree"}, "reaction_energy_eV": {"rev-vdW-DF2": -1.29, "r²SCAN+rVV10": -1.45, "optB88-vdW": -1.25, "RPBE": -1.57, "range": "0.32 eV, 23% of their mean size (0.20 eV without RPBE)", "signs": "agree"}, "rates": {"about": "By transition-state theory, at kT/h over the highest in free energy of the top and the two sides, with no tunnelling, diffusion or count of equivalent paths. Where two fragments meet, a constant is per site, and is to be multiplied by both coverages. The adsorbate's atoms vibrate harmonically on a rigid slab, with imaginary modes and those under 50 cm⁻¹ raised to that, which understates the entropy of what is loosely bound.", "°C": [200, 300, 400], "forward": {"rev-vdW-DF2_zero_point_change_to_the_top_eV": -0.07, "rev-vdW-DF2_prefactor_over_the_top_at_300_°C_per_s": "3.5e+13", "log10_rate_constant_per_s": {"rev-vdW-DF2": [6.5, 7.8, 8.7], "r²SCAN+rVV10": [4.4, 6.0, 7.2], "optB88-vdW": [6.8, 8.0, 8.9], "RPBE": [7.5, 8.6, 9.4], "range": [3.1, 2.6, 2.2], "range_without_RPBE": [2.4, 2.0, 1.7]}}, "backward": {"rev-vdW-DF2_zero_point_change_to_the_top_eV": -0.03, "rev-vdW-DF2_prefactor_over_the_top_at_300_°C_per_s": "2.5e+13", "log10_rate_constant_per_s": {"rev-vdW-DF2": [-7.8, -4.1, -1.4], "r²SCAN+rVV10": [-11.6, -7.2, -4.1], "optB88-vdW": [-7.1, -3.5, -0.9], "RPBE": [-9.8, -5.7, -2.8], "range": [4.5, 3.7, 3.2], "range_without_RPBE": [4.5, 3.7, 3.2]}}, "from_the_gas": {"about": "Of an ideal gas that is trapped at every collision, and then either leaves or takes this step, on 15 sites a nm².", "collisions_per_site_and_s_at_10_Pa": [8600.0, 7800.0, 7200.0], "log10_chance_per_collision": {"rev-vdW-DF2": [-6.3, -5.6, -5.1], "r²SCAN+rVV10": [-5.6, -5.0, -4.6], "optB88-vdW": [-5.9, -5.3, -4.8], "RPBE": [-12.4, -10.6, -9.3], "range": [6.8, 5.6, 4.7], "range_without_RPBE": [0.7, 0.6, 0.5]}}}, "in_rev-vdW-DF2": {"apart": {"PF3*": "P to 1 Pt", "F*": "F to 1 Si", "PF2*": "P to 2 Si"}, "along_the_path": {"before": {"eV_against_the_top_on_the_structures_mesh": -0.59, "parting_F1–P2_Å": 1.59, "bonded": "P to 2 Si"}, "top": {"eV_against_the_top_on_the_structures_mesh": 0.0, "parting_F1–P2_Å": 1.85, "bonded": "F to 1 Si"}, "after": {"eV_against_the_top_on_the_structures_mesh": -2.01, "parting_F1–P2_Å": 3.79, "bonded": "F to 1 Si; P to 2 Pt and 1 Si"}}, "at_the_top": {"bonds_to_the_slab_Å": {"F1–Si(s)": [1.91]}, "own_bonds_Å": {"F1–P2": 1.85, "P2–F3": 1.58, "P2–F4": 1.59}, "bader_charge_e": -0.21, "bader_charges_e": {"F1": -0.81, "P2": 2.16, "F3": -0.78, "F4": -0.77}, "work_function_eV": {"clean": 5.07, "with_it": 4.86}, "largest_move_of_a_slab_atom_Å": 0.21, "wavenumbers_cm-1": "143i 29 36 44 85 122 246 267 344 442 785 816", "structure_Å": "F1 0.00 0.00 1.60; P2 -1.72 -0.49 2.07; F3 -1.19 -1.69 2.95; F4 -1.69 0.64 3.18; Si(s) 0.56 -0.18 -0.21"}}, "notes": ["In RPBE the reactant lies above the free molecule at this structure, so that method's rates here mean little.", "No barrier was sought between the gas and its adsorbed state."], "run_times": ["a search for a fragment's poses with the learned potential PET-MAD (100 atoms): 601 s on 16 vCPUs (AMD EPYC).", "a search for a step's saddles with the learned potential PET-MAD (100 atoms): 1,016 s on 16 vCPUs (AMD EPYC).", "rev-vdW-DF2 search for a saddle and its ends in our DFT code, with the learned potential PET-MAD choosing the steps, 2 runs (100 atoms): 774 to 3,959 s each on 16 vCPUs (AMD EPYC, Intel Xeon).", "rev-vdW-DF2 relaxation of a slab in our DFT code (96 atoms): 43 s on 16 vCPUs (AMD EPYC).", "rev-vdW-DF2 single point on a slab in our DFT code, with a search for lower electronic states, 3 runs (96 to 100 atoms): 25 to 521 s each on 16 vCPUs (AMD EPYC, Intel Xeon).", "r²SCAN+rVV10 single point on a slab in our DFT code, with a search for lower electronic states, 2 runs (96 to 100 atoms): 137 to 243 s each on 16 vCPUs (AMD EPYC, Intel Xeon).", "optB88-vdW single point on a slab in our DFT code, with a search for lower electronic states, 2 runs (96 to 100 atoms): 42 to 43 s each on 16 vCPUs (AMD EPYC).", "RPBE single point on a slab in our DFT code, with a search for lower electronic states, 2 runs (96 to 100 atoms): 25 to 33 s each on 16 vCPUs (AMD EPYC).", "searches for saddles and their ends with a learned potential, and not DFT (100 atoms): 20 s on one shared H100.", "rev-vdW-DF2 force constants of an adsorbate by finite differences in our DFT code (100 atoms): 1,036 s on 16 vCPUs (Intel Xeon)."]}